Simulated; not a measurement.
{"formula": "Ca3PuO6", "space_group": "R-3", "property": "band gap", "method": {"name": "HSE06, without phonons or spin–orbit coupling", "program": "dft", "known_error": "We have no test on such magnets, and in our tests on four magnetic dioxides of actinides HSE06 missed the measured gap by 0.3 eV on average."}, "notes": ["Spin–orbit coupling, which is left out, splits a partly filled f shell, and may change this gap markedly.", "Coordinates of k are in the reciprocal axes of the conventional cell.", "The remaining notes are on the crystal's structure and ground state.", "A partly filled 5f shell has several states in r²SCAN, and a calculation can end in one that is up to 0.1 eV per atom above the lowest, with another gap and another ranking of the magnetic orders.", "r²SCAN puts the filled 5f levels of plutonium too high and the empty ones too low, so the real gap may be much wider than r²SCAN's, as it was by 1.5 to 2 eV in our tests of three dioxides.", "r²SCAN can choose the wrong magnetic order, or give one to a crystal that really has none."], "caution": "The crystal's structure or ground state is in some doubt; see the notes after the results.", "values": {"band_gap_eV": 2.85, "gap_type": "direct", "valence_top_at": "zone-boundary point k = (0.5, 0.5, 0)", "conduction_bottom_at": "zone-boundary point k = (0.5, 0.5, 0)", "least_direct_gap_eV": 2.85, "band_gap_with_spin_orbit_eV": null}, "structure": {"cell": {"a": 9.575, "c": 11.341}, "sites": [["Ca", "18f", 0.0391, 0.2675, 0.2099], ["Pu", "3a", 0, 0, 0], ["Pu", "3b", 0, 0, 0.5], ["O", "18f", 0.0264, 0.1803, 0.8869], ["O", "18f", 0.029, 0.198, 0.4055]], "relaxed_in": "r²SCAN", "starting_structure": "a calculated one from the Alexandria database"}, "ground_state": {"method": "r²SCAN", "program": "dft", "energy_above_hull_meV_per_atom": 0, "band_gap_eV": 0.95, "band_gap_with_spin_orbit_eV": 0.87, "magnetic_order": "ferromagnetic", "kind_of_order_is_decided_in_this_method": false}, "notes_on_the_results": {"notes": ["Both edges belong to the majority spin.", "The valence bands are as high at the zone-boundary point k = (0.5, 0, 0.5), to within 0.01 eV.", "HSE06 with spin–orbit coupling isn't set up here for magnets. The change that the coupling makes in r²SCAN would leave a gap of 2.77 eV, but what it does to this partly filled shell there needn't hold in HSE06.", "The remaining notes are on the crystal's structure and ground state.", "The ground state's moments on plutonium are the spins alone, without the orbital moments that spin–orbit coupling brings. The real moments on plutonium, and their order, may be quite different, or they may vanish.", "The magnetic order is undecided, since the lowest states are too close to rank with confidence.", "The gap depends on the order: in r²SCAN and on the same k-points, another state, with opposed spins and no net moment, has a gap that is 0.08 eV wider.", "A distortion to a lower symmetry shifts atoms by up to 0.01 Å, which is averaged out in the structure that is given."]}, "run_times": {"this_property": ["HSE06 single point with band energies, with its SCF unconverged (20 atoms, 3×3×3 k-mesh, bands at 7 k-points, spin-polarised): 2.0 min on 16 vCPUs (Intel Xeon).", "HSE06 single point with band energies, 2 runs (20 atoms, 3×3×3 k-mesh, bands at 7 k-points, spin-polarised): 12 to 17 min each on 16 vCPUs (Intel Xeon).", "PBEsol+U single point, 2 runs (20 atoms, 12 k-points, spin-polarised): 18 s to 2.6 min each on 4 vCPUs (Intel Xeon).", "PBEsol+U search for the lowest filling of the orbitals (20 atoms, 12 k-points, spin-polarised, light settings): 3.3 min on 4 vCPUs (Intel Xeon).", "Together these used 8.7 vCPU-hours."]}}